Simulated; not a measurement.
{"what": "the F 1s, Ge 2p and O 1s XPS lines at a defect", "defect": "a dangling bond on Ge, backed by two Ge and one O", "passivant": "F", "place": "0.3 Å into the Ge from interface 2, the lower (001) face of Ge under HfO₂", "stack": "HfO₂ on Ge(001)", "series": ["XPS lines: one dangling bond's passivants (at H105, a dangling bond on Ge, backed by two Ge and one O) in a stack of HfO₂ on Ge(001), by the passivant", "XPS lines: F on the dangling bonds in a stack of HfO₂ on Ge(001)"], "model": "The clean cell has 215 atoms and is 11.4 × 11.4 Å in the plane. It repeats 15 Å of Ge and 13 Å of amorphous HfO₂, with no vacuum. The cell is a periodic stack of 15 Å of Ge(001), at its own r²SCAN lattice in the plane, and 13 Å of amorphous HfO₂, of about 10.0 g/cm³. The channel's two faces have 24 Ge–O and 4 Ge–H bonds, and 2 Ge–Ge between their own atoms. The film has just enough oxygen to close every shell. The learned potentials NEP89 and PET-MAD melted the film and cooled it over about 160 ps, with restraints that kept the faces' chosen bonds, the layers and a small dipole, and kept it from crystallising. It was chosen from several such quenches for a clean gap and a weak field in the channel, in r²SCAN. r²SCAN made and undid 12 defects in it, to let it settle, and relaxed its atoms and its period. A real interface has many local structures, and this is only one model.", "method": "XPS binding energies by ΔSCF in VASP 6.6.1, with plane waves to 420 eV and PAW potentials, in the screened hybrid HSE06, the meta-GGA r²SCAN and the GGA PBEsol, each self-consistent. A binding energy is the total energy with one core electron taken from one atom, less the ground state's, with the atoms held. The valence electrons relax about the hole. The hole is spherical and has no spin, and the other core electrons are frozen, so there are no multiplets, spin–orbit splittings, satellites or widths. The structures were relaxed beforehand in our DFT code's HSE06. The runs have the one k-point (¼, ¼, ¼). The electron leaves the cell, and the hole's periodic images are removed by this study's own solution of Komsa and Pasquarello's model, with the layers' calculated optical permittivities. That leaves a lone hole at its nearest interface, with the thick layer on each side going on for ever, and with any layer of under 8.5 Å between them as it is. No layer has free carriers. The defect has the lowest form that a search found near its site, from starts that were built by rule or proposed by learned potentials. It's named as it was built, and its bonds show what it became. Only a few of the added and near atoms have a hole. Most near ones were picked for a bond to an added atom or for the largest change of their potential in our DFT code, so they aren't typical. Each charge has the spin that a search for lower electronic states found in our DFT code, and keeps it with the hole. Of the charges that stayed at the defect, those given are up to three that HSE06 has lowest as the Fermi level crosses the gap of Ge, with the one at its top, and the neutral one of a bare O vacancy. None under −4 was tried, and those over +4 only for some impurities and added protons. The defect's own images are removed by that model too, with static permittivities, and its cell is lined up with the clean stack at the far atoms. The PAW files are F, Ge_d_GW, H, Hf_sv_GW and O. VASP's warning from BRMIX comes once, as a charged cell's run starts from neutral atoms' densities, and is harmless there. Where mixing didn't settle, a run went on by direct minimisation, and any error from FEXCP is that first try's.", "known_errors": "Against measurements, this study's HSE06 values (r²SCAN's at metals) were off on average by 0.32 eV (28.4%) in 55 shifts of atoms at interfaces or defects (with the right sign in 50 of the 51 of 0.3 eV or more), 0.33 eV (12.1%) in 16 shifts between layers (with the right sign in 16 of the 16 of 0.3 eV or more) and 0.42 eV (42% of a typical shift of 1 eV) in 38 lines counted from another element's or from a metal's Fermi level. Our marks are 25% with nine right signs in ten for each of the first two groups, and 0.5 eV for the third. By those, the first misses. Without GeO₂'s values, whose miss led us to change Ge's PAW file, the first group was 0.29 eV (26.6%) off, and the first misses. 49 more measured values have no calculated one. A measured peak's assignment to a bonding is itself often inferred, and some were measured on another shell, as Ga's and Ge's 3d. Of the shifts in the first two groups, Ge's 5 were 0.70 eV (39%) off, too small; O's 12 were 0.50 eV (32.1%) off. As a test of the frozen core, HSE06's shifts between gas molecules were set against all-electron ΔSCF in PySCF: F 1s was, on average over 9 shifts, 0.05 eV (3%) off, mostly too large; Ge 2p was, on average over 4 shifts, 0.04 eV (1%) too large; O 1s was, on average over 15 shifts, 0.02 eV (1%) off. In r²SCAN, a cell of twice the area moved six shifts in three clean stacks by up to 0.04 eV (4% of a shift of 1 eV), and a 4 × 4 mesh of k-points by up to 0.01. A shift between two layers includes this model's interface dipole. Its error can only be judged from the band offsets, which have the functional's own error too. In our DFT code's HSE06 its barrier for holes from Ge into amorphous HfO₂, as a mean over its interfaces, is 0.86 eV (32%) under the median of 6 laboratories' measurements, which span 0.6 eV. Over this study's defects the size checks average 0.02, 0.03 and 0.07 eV at charges 0, ±1 and ±2 (about 9, 3 and 6% of the initial-state changes), though far-reaching forms have none. At ±3 and ±4, where few have one, the correction for the defect's images averages 0.4 eV (25%). No higher charge has one, so those are the least sure. ", "conventions": "A shift is positive where the binding energy is higher, and counts from a layer's mean line in the clean stack: Ge 2p from that of the Ge and O 1s from that of the amorphous HfO₂. A mean line is that of the layer's regular inner atoms, with their mean initial state and the mean screening of up to three of them. A shift's initial-state part is that of the core's Kohn–Sham level in the ground state, and its final-state part is the rest, which comes from how the hole is screened. Each binding energy is calculated as a difference from the same line in a gas, and put on an absolute scale by the measured F 1s at 694.23 eV in HF (as given in Huang, J. Chem. Theory Comput., 20, 7990, 2024) and O 1s at 539.9 eV in H₂O (as given in Huang, J. Chem. Theory Comput., 20, 7990, 2024). A shift uses no measured value. The valence edge of Ge is its bulk's, at the layer's middle in the clean stack, in each functional's own bands, and a crystal's includes spin–orbit coupling. Its distance from this cell's last filled level is our DFT code's, with r²SCAN's for PBEsol. A measurement from the Fermi level is higher by that level's height over the edge. An IAO charge is an atom's charge in our DFT code's intrinsic atomic orbitals, in HSE06, without the hole. Atoms keep their numbers in the clean stack. A depth counts from the plane that divides two layers, which an interface's own atoms can lie on either side of. Interface 1 is the upper (001) face of Ge under HfO₂. Interface 2 is the lower (001) face of Ge under HfO₂. Added atoms follow the last. A change is an atom's binding energy with the defect, less its own in the clean stack. Places in Å count from the defect's centre, with z across the layers.", "mean_lines_of_the_clean_stack": [{"line": "Ge 2p", "layer": "Ge", "inner_atoms": 56, "of_which_a_hole_counts_in_the_mean": 1, "shift_eV": "the zero", "Ge 2p binding energy from the valence edge of Ge, less that of gaseous GeH₄ from the vacuum, eV": {"HSE06": -7.51, "r²SCAN": -7.42, "PBEsol": -7.19}, "standard_deviation_of_their_initial_state_shifts_in_PBEsol_eV": 0.07, "slope_of_the_layer's_initial_state_shifts_along_z_in_PBEsol_eV_per_nm": -0.14, "part of the line that is screening by the other layers, in the continuum model, eV": 0.02}, {"line": "O 1s", "layer": "amorphous HfO₂", "inner_atoms": 52, "of_which_a_hole_counts_in_the_mean": 3, "shift_eV": "the zero", "O 1s binding energy from the valence edge of Ge, eV": {"HSE06": 529.29, "r²SCAN": 529.55, "PBEsol": 529.93}, "standard_deviation_of_their_initial_state_shifts_in_PBEsol_eV": 0.22, "slope_of_the_layer's_initial_state_shifts_along_z_in_PBEsol_eV_per_nm": 0.1, "part of the line that is screening by the other layers, in the continuum model, eV": -0.09}], "the_same_atoms_in_the_clean_stack": [{"atom": "Ge3", "place": "0.4 Å into the Ge from interface 2", "bonds_angstrom": {"H105": 1.52, "O100": 1.878, "Ge11": 2.463, "Ge16": 2.499}, "iao_charge": 0.54, "Ge 2p shift, eV": {"HSE06": 0.76, "r²SCAN": 0.74, "PBEsol": 0.65}, "parts_of_PBEsol's_shift_eV": {"initial_state": 0.28, "final_state": 0.37}}, {"atom": "O168", "place": "2.1 Å into the amorphous HfO₂ from interface 2", "bonds_angstrom": {"Hf149": 1.954, "Hf182": 2.012}, "bond_angles_degrees": [152], "iao_charge": -0.79, "O 1s shift, eV": {"HSE06": -0.74, "r²SCAN": -0.71, "PBEsol": -0.7}, "parts_of_PBEsol's_shift_eV": {"initial_state": -0.48, "final_state": -0.22}}], "with_the_defect": [{"charge": "0", "net_spin_moment_mu_B": 0, "Fermi levels at which our DFT code's HSE06 has it lowest of the charges that stayed at the defect, in eV over the valence edge of Ge where that layer comes nearest, in a gap of 0.67 eV": [0.0, 0.67], "place": "0.2 Å into the amorphous HfO₂ from interface 2", "new_bonds_angstrom": {"Ge3–F216": 1.72}, "atoms_with_a_hole": [{"atom": "F216", "which": "added", "place": "0.9 Å into the amorphous HfO₂ from interface 2", "bonds_angstrom": {"Ge3": 1.718}, "iao_charge": -0.49, "F 1s binding energy from the valence edge of Ge, eV": {"HSE06": 684.14, "r²SCAN": 684.43, "PBEsol": 684.59}}, {"atom": "Ge3", "which": "bonded to the added F", "place": "0.6 Å into the Ge from interface 2", "bonds_angstrom": {"F216": 1.718, "O100": 1.85, "Ge11": 2.461, "Ge16": 2.504}, "iao_charge": 0.94, "Ge 2p shift, eV": {"HSE06": 1.38, "r²SCAN": 1.33, "PBEsol": 1.18}, "parts_of_PBEsol's_shift_eV": {"initial_state": 0.6, "final_state": 0.58}, "change_eV": {"HSE06": 0.62, "r²SCAN": 0.58, "PBEsol": 0.52}, "parts_of_PBEsol's_change_eV": {"initial_state": 0.32, "final_state": 0.2}}, {"atom": "O168", "which": "3.3 Å from the defect's centre", "place": "2.3 Å into the amorphous HfO₂ from interface 2", "bonds_angstrom": {"Hf149": 1.94, "Hf182": 1.98}, "bond_angles_degrees": [165], "iao_charge": -0.76, "O 1s shift, eV": {"HSE06": -0.95, "r²SCAN": -0.9, "PBEsol": -0.89}, "parts_of_PBEsol's_shift_eV": {"initial_state": -0.78, "final_state": -0.11}, "change_eV": {"HSE06": -0.21, "r²SCAN": -0.2, "PBEsol": -0.2}, "parts_of_PBEsol's_change_eV": {"initial_state": -0.3, "final_state": 0.1}}], "near_atoms_angstrom": {"Ge3": [-0.4, 0.13, 0.75], "F216": [0.4, -0.13, -0.75], "O100": [-1.48, 1.43, 0.01], "Ge11": [1.32, 1.17, 2.17], "Ge16": [-1.57, -1.8, 1.84], "O209": [-0.3, -2.68, -1.49], "O168": [2.42, -0.94, -2.1], "Hf185": [-1.56, 2.27, -2.04], "O114": [-0.97, 0.74, -3.25], "Hf149": [1.52, -2.66, -2.19], "O104": [3.46, 1.56, -0.38], "O213": [0.36, 2.86, -2.5], "Ge2": [2.7, 2.6, 0.75], "Ge6": [-2.68, 2.61, 0.82], "Hf182": [3.77, 0.5, -2.09], "O161": [2.52, 1.52, -3.32], "Ge17": [-0.02, 2.51, 3.68], "Ge24": [-2.89, -0.36, 3.4], "Hf147": [0.69, 1.53, -4.19]}, "PBEsol's initial-state changes of the near atoms' lines, with no hole, eV": {"Ge3 2p": 0.32, "O100 1s": 0.02, "Ge11 2p": 0.08, "Ge16 2p": 0.09, "O209 1s": -0.21, "O168 1s": -0.3, "Hf185 4f": 0.07, "O114 1s": -0.05, "Hf149 4f": -0.1, "O104 1s": 0.01, "O213 1s": -0.03, "Ge2 2p": 0.05, "Ge6 2p": -0.01, "Hf182 4f": -0.12, "O161 1s": -0.03, "Ge17 2p": 0.04, "Ge24 2p": 0.05, "Hf147 4f": 0.0}}], "agreement_of_the_functionals_on_the_changes": {"margin": 0.1, "all methods": {"on_each_atom's_sign": {"agree": 2, "disagree": 0}, "on_each_pair's_order": {"agree": 1, "disagree": 0}}, "r²SCAN against HSE06": {"on_each_atom's_sign": {"agree": 2, "disagree": 0}, "on_each_pair's_order": {"agree": 1, "disagree": 0}, "mean_difference": -0.015, "mean_absolute_difference_as_percent_of_the_mean_size": 6.0, "mean_absolute_difference_in_changes_between_atoms_as_percent_of_their_mean_size": 6.0}, "PBEsol against HSE06": {"on_each_atom's_sign": {"agree": 2, "disagree": 0}, "on_each_pair's_order": {"agree": 1, "disagree": 0}, "mean_difference": -0.045, "mean_absolute_difference_as_percent_of_the_mean_size": 13.3, "mean_absolute_difference_in_changes_between_atoms_as_percent_of_their_mean_size": 13.3}}, "median minutes for one hole on 32 CPUs, with each functional starting from the last one's orbitals": {"PBEsol": 8.3, "r²SCAN": 9.6, "HSE06": 63.2}, "run_times": ["single points of the ground state in VASP, in PBEsol, then r²SCAN, then HSE06, 2 runs (215 atoms): 5,468 to 6,016 s each on 32 vCPUs (AMD EPYC, Intel Xeon).", "single points with a core hole in VASP, in PBEsol, then r²SCAN, then HSE06, 9 runs (215 atoms): 4,158 to 6,367 s each on 32 vCPUs (AMD EPYC, Intel Xeon)."]}